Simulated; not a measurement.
{"title": "HF breaking the Si–O back bond of (*O)₃Si(NH₂), with NH₃ as the proton's relay, on α-cristobalite SiO₂(101) with 4.9 NH₂ per nm²", "sort": "cleavage of a back bond", "process": "chemical etching, by neutral molecules or atoms in a vacuum, with no ions, light or solvent", "equation": "(*O)₃Si(NH₂) + HF(g) + NH₃(g) → (*O)₂SiF(NH₂) + *OH + NH₃(g)", "notation": "A star marks an atom that is bound to the rest of the solid, a dot a dangling bond, and (g) one molecule or atom in the gas.", "surface": "α-cristobalite SiO₂(101) with 4.9 NH₂ per nm².", "molecules": ["HF, hydrogen fluoride", "NH₃, ammonia"], "series": [{"series": "A molecule breaks one of a surface atom's bonds (the etchant: HF; the surface: α-cristobalite SiO₂(101) with 4.9 NH₂ per nm²; the site: 1; the bond: to *O (a back bond); the atom's end groups: (NH₂); the atom's bonds to the solid: 3)", "what_changes": "the proton's relay", "here": "NH₃"}, {"series": "A molecule breaks one of a surface atom's bonds (the etchant: HF; the proton's relay: NH₃; the surface: α-cristobalite SiO₂(101) with 4.9 NH₂ per nm²; the site: 1; the bond: to *O (a back bond); the atom's bonds to the solid: 3)", "what_changes": "the atom's end groups", "here": "(NH₂)"}, {"series": "A molecule breaks one of a surface atom's bonds (the etchant: HF; the proton's relay: NH₃; the atom's end groups: (NH₂); the atom's bonds to the solid: 3; the kind of bond: one to the solid)", "what_changes": "the surface and its site, and where an atom has unlike bonds the one that breaks", "here": "α-cristobalite SiO₂(101) with 4.9 NH₂ per nm²; site 1; (*O)₃Si(NH₂); bond to *O (a back bond)"}], "method": {"slab": "The slab was cut from the bulk crystal, with two sheets of tetrahedra. Its lowest layers are held at the bulk's places, and their cut bonds are capped with H. Its top was annealed with the learned potential PET-MAD-S 1.6, and r²SCAN+rVV10 then chose among several forms. For this record DFT relaxed all but the 40 held atoms of the slab's 120 (Si₃₂N₈H₂₄O₅₆), in a periodic cell of 12.86 by 12.86 Å at 99° (1.63 nm²) that is 25 Å high. The cell's sides and the held atoms' places were set beforehand, with our DFT code, another plane-wave PAW code.", "dft": "Plane-wave PAW DFT in VASP 6.6.1, with a cutoff of 500 eV, the Γ point alone, Gaussian smearing of 0.01 eV and a dipole correction. Each gas is one molecule in a box, at the same cutoff. The PAW datasets are VASP's F_GW_new, H_GW, N_GW_new, O_GW_new and Si, whose projectors are applied in real space on slabs. Structures were converged on r²SCAN+rVV10's own forces, to 0.03 eV/Å unless a doubt says otherwise, by our optimiser, in which a learned potential only chooses the next point. Each energy is then a single point from a fresh start, with its total moment held at a whole number. Where a closed shell on a slab had orbitals that polarise easily, or a narrow gap, a start with opposed moments was tried too, and a triplet if that won, if the gap was narrow or, in r²SCAN+rVV10, if one atom had filled and empty levels close together. A molecule with a small gap was tried at other total moments. Other methods began from r²SCAN+rVV10's moments, and on a slab kept an open shell's total. The lowest state is given, and that search can miss a lower one. The values in HSE06-D3(BJ), rev-vdW-DF2 and RPBE are such single points on r²SCAN+rVV10's structures, and not those methods' own minima or saddles. RPBE has no dispersion term, so can put a state that dispersion binds, as it does a large adsorbed molecule, far too high. Short launches in RPBE start each run, seed its spins, and print the charges of r²SCAN+rVV10's orbitals, which they then hold still. Their energies and forces, of which VASP can warn, aren't used. HSE06's exact exchange is on VASP's coarser grid (PRECFOCK = Fast), which by an estimate puts about 1% of such cases off by 0.02 to 0.05 eV, or over 10% of a small value.", "search": "Paths were searched with the potential PET-MAD (PET-MAD-S 1.6, learned from r²SCAN without spin), with D3(BJ) added. From 3 choices of reacting atoms it relaxed 194 poses with the bonds half made, tried to climb from 25 of them to saddles, and drove the bonds from 16 other starts, and found 14 paths, repeats included. 6 of the lowest paths were then tried in DFT. The record gives one that runs downhill from the gas if there is one, and otherwise the lowest, preferring those without side reactions. Each saddle has a negative curvature in DFT, and was followed down on both sides. A lower path, or another reaction altogether, may exist. Any barrier between the gas and the path's start wasn't searched for in DFT. Beside those counts, a second search from 36 new starts, with another learned potential, offered DFT two further paths. The path that is given came from it. The lowest product was also sought by a second search, from new starts. Adsorbed forms were then sought again, by 350 relaxations on PET-MAD, this time also keeping those in which a proton passes to a base. Some began on the nearby NH₂ groups, which was only tried for hydrogen halides. DFT relaxed 1 of the new forms.", "clusters": "A value “on a cluster” is the slab's in HSE06-D3(BJ), plus the named method's less HSE06-D3(BJ)'s on H11FN2O3Si2, which is cut from each structure around the reacting atoms, with H on its 5 cut bonds. A gas is its own cluster. Those runs are PySCF's, all-electron and scalar-relativistic (X2C), with density fitting and no counterpoise correction. The functionals are in x2c-TZVPPall with added diffuse functions, and the VV10 and rVV10 terms are evaluated on densities that were converged without them. CCSD(T) is on restricted Hartree–Fock orbitals in x2c-TZVPPall, with a frozen core, and without the empty natural orbitals that MP2 and HSE06 hardly fill. MP2 adds those orbitals and the step to x2c-QZVPPall with diffuse functions, without extrapolating. Whatever the cluster leaves out, such as most of a molecule's binding by dispersion, stays the hybrid's. As a test of the cut, the change from r²SCAN+rVV10 to HSE06-D3(BJ) in the barrier differs by 0.06 eV between cluster and slab, or 7% of that value. In six steps of deposition, ωB97M-V's values on a cluster lay a mean 0.07 eV (6%) from its values on the whole slab in our DFT code, mostly binding more, and 0.19 eV (25%) for one adsorption.", "zero_point_terms": "They are harmonic, from the vibrations of 14 atoms at and around the reacting bonds, with all the others held. DFT's are from central differences of 0.03 Å, which soften the turning of an X–H, so that a free H₂'s or HF's reads up to about 200i cm⁻¹. "}, "known_errors": ["Where 17 saddles from the same search were set against experiments, mostly for small molecules on silicon and metals, r²SCAN+rVV10's energy from the gas was off by 0.38 eV on average (70% of their mean size), and too low in 16. Against seven measured activation energies of eliminations from silanes, halodisilanes and germanes in the gas, r²SCAN+rVV10 with zero-point terms was off by 0.18 eV on average (8%), and missed our mark on the changes between like reactions (0.28 eV off, or about 100% of their mean size). On those molecules ωB97M-V (7%) and CCSD(T) (5%) met our marks. The highest step of one atom's removal didn't predict the measured activation energies of eight whole etches of Si and SiO₂, and missed our mark. Three of those, all by halogens or their atoms, had a stage for which no path to a stable product was found, and the other five were off by 0.8 eV on average (about 80%). These checks, and any counts of repeated searches, are from calculations in our DFT code, another code. The quickest 26 of 28 steps that were searched afresh in both codes had the same sort of outcome, though in one a search found only a part of the path. Their r²SCAN+rVV10 barriers and other energies differed by a mean 0.018 eV (under 2%), and by at most 0.05 eV but for two reaction energies (0.13 and 0.28 eV), whose searches probably found different products. The other 2 weren't compared.", "In a random 44 steps with a whole barrier, a harder search from another seed moved that by a mean 0.04 eV (3%), and lowered no highest saddle by over 0.05 eV, but in two it found only a barrier 0.3 or 0.5 eV (5 or 48%) higher. Of eight with a partial or stray path, it lowered one by 1.05 eV (75% of those barriers' mean). Of 11 with no barrier, it gave a saddle in one. ", "Energies are electronic ones, extrapolated to no smearing, with no zero-point, thermal or entropy terms and no spin–orbit coupling. They hold for this slab and coverage, and the slab's size wasn't varied for this case.", "A lower adsorbed form may still lie nearby. "], "doubts": ["Some of these results are doubtful; see the notes after them."], "reacting_bonds": {"mechanism_searched": "The reacting Si atom gains F, and the O atom from which it parts gains H. The proton goes by way of NH₃, which takes it and gives up one of its own.", "site_and_mechanism": "by a relay", "bonds_to_form": ["Si81–F121", "N123–H122", "O78–H124"], "bonds_to_break": ["F121–H122", "N123–H124", "Si81–O78"]}, "outcome": "Two saddles were found on the path. The step's largest rise is from the adsorbed complex to the products apart.", "values": [{"quantity": "barrier", "definition": "The energy of saddle 2 less that of the adsorbed complex. It's the path's largest rise from a minimum to a later saddle. The path itself starts 0.10 eV above the latter, and no barrier between those two was calculated.", "eV": {"r²SCAN+rVV10": 0.94, "CCSD(T) on a cluster": 1.04, "HSE06-D3(BJ)": 1.1, "rev-vdW-DF2": 1.03, "RPBE": 1.36, "ωB97M-V on a cluster": 1.0}, "agreement": "The slab's 3 methods with dispersion span 0.16 eV, or 17% of r²SCAN+rVV10's value.", "zero_point_term_to_add_eV": {"r²SCAN+rVV10": 0.02}}, {"quantity": "saddle's energy from the gas", "definition": "The energy of saddle 2 less that of the reactants apart. It's negative where the saddle lies below the gas's level.", "eV": {"r²SCAN+rVV10": -0.43, "CCSD(T) on a cluster": -0.04, "HSE06-D3(BJ)": -0.15, "rev-vdW-DF2": -0.21, "RPBE": 0.8, "ωB97M-V on a cluster": -0.15}, "agreement": "The slab's 3 methods with dispersion agree on the sign, and span 0.28 eV, or 65% of r²SCAN+rVV10's value. RPBE, without dispersion, has the opposite sign to r²SCAN+rVV10.", "zero_point_term_to_add_eV": {"r²SCAN+rVV10": 0.18}}, {"quantity": "reverse barrier", "definition": "The energy of saddle 1 less that of intermediate 1. It's the largest such rise on the way back from the path's end. Each method takes its own largest such value, among the sound states that it calculated, so in RPBE it's from the path's end to saddle 2.", "eV": {"r²SCAN+rVV10": 0.13, "CCSD(T) on a cluster": 0.16, "HSE06-D3(BJ)": 0.1, "rev-vdW-DF2": 0.11, "RPBE": 0.12, "ωB97M-V on a cluster": 0.14}, "agreement": "The slab's 3 methods with dispersion span 0.03 eV, or 23% of r²SCAN+rVV10's value.", "zero_point_term_to_add_eV": {"r²SCAN+rVV10": -0.08}}, {"quantity": "largest rise", "definition": "Each method's own largest rise from one state to a later one, between the reactants and the products, among the states that it calculated. In r²SCAN+rVV10 it's from the adsorbed complex to the products apart. In r²SCAN+rVV10 its surface after the step lies 0.57 eV above the lowest product found, so a better way to the gas may need up to that much less.", "eV": {"r²SCAN+rVV10": 1.36, "CCSD(T) on a cluster": 1.25, "HSE06-D3(BJ)": 1.42, "rev-vdW-DF2": 1.39, "RPBE": 1.36, "ωB97M-V on a cluster": 1.27}, "agreement": "The slab's 3 methods with dispersion span 0.06 eV, or 4% of r²SCAN+rVV10's value.", "zero_point_term_to_add_eV": {"r²SCAN+rVV10": -0.05}}, {"quantity": "adsorption energy", "definition": "The energy of the adsorbed complex less that of the reactants apart. It's negative where the gas binds, before it reacts. Only places near the reacting sites were searched.", "eV": {"r²SCAN+rVV10": -1.37, "CCSD(T) on a cluster": -1.08, "HSE06-D3(BJ)": -1.25, "rev-vdW-DF2": -1.24, "RPBE": -0.57, "ωB97M-V on a cluster": -1.15}, "agreement": "The slab's 3 methods with dispersion agree on the sign, and span 0.13 eV, or 9% of r²SCAN+rVV10's value. RPBE, without dispersion, has the same sign as r²SCAN+rVV10.", "zero_point_term_to_add_eV": {"r²SCAN+rVV10": 0.17}}, {"quantity": "reaction energy", "definition": "The energy of the products apart less that of the reactants apart. It's negative where the step releases energy. The surface after was relaxed from this path's end, and may not be in its lowest form.", "eV": {"r²SCAN+rVV10": -0.01, "CCSD(T) on a cluster": 0.17, "HSE06-D3(BJ)": 0.17, "rev-vdW-DF2": 0.15, "RPBE": 0.47, "ωB97M-V on a cluster": 0.12}, "agreement": "The slab's 3 methods with dispersion lie on both sides of zero, and span 0.18 eV.", "zero_point_term_to_add_eV": {"r²SCAN+rVV10": 0.12}}, {"quantity": "reaction energy to the lowest product found", "definition": "The same equation's energy, to the lowest product of a separate search over sites and conformers, which a learned potential proposed and DFT relaxed. No path to that product was calculated. This case's series take this value. Its route or site: by a relay. In it O57 is bonded to H124 and Si53; Si81 is bonded to O78, F121, O85 and N109; F121 is bonded to Si81; H124 is bonded to O57.", "eV": {"r²SCAN+rVV10": -0.58, "HSE06-D3(BJ)": -0.42, "rev-vdW-DF2": -0.47, "RPBE": -0.13}, "agreement": "The slab's 3 methods with dispersion agree on the sign, and span 0.16 eV, or 28% of r²SCAN+rVV10's value. RPBE, without dispersion, has the same sign as r²SCAN+rVV10."}, {"quantity": "reaction energy before anything leaves", "definition": "The energy of the path's end less that of the reactants apart.", "eV": {"r²SCAN+rVV10": -0.46, "CCSD(T) on a cluster": -0.14, "HSE06-D3(BJ)": -0.21, "rev-vdW-DF2": -0.23, "RPBE": 0.67, "ωB97M-V on a cluster": -0.23}, "agreement": "The slab's 3 methods with dispersion agree on the sign, and span 0.25 eV, or 54% of r²SCAN+rVV10's value. RPBE, without dispersion, has the opposite sign to r²SCAN+rVV10.", "zero_point_term_to_add_eV": {"r²SCAN+rVV10": 0.21}}, {"quantity": "desorption energy of what leaves", "definition": "The energy of the products apart less that of the path's end. It includes the surface's relaxation afterwards, and no barrier to it was searched for. In r²SCAN+rVV10 its surface after the step lies 0.57 eV above the lowest product found, so a better way to the gas may need up to that much less.", "eV": {"r²SCAN+rVV10": 0.46, "CCSD(T) on a cluster": 0.32, "HSE06-D3(BJ)": 0.38, "rev-vdW-DF2": 0.37, "RPBE": -0.2, "ωB97M-V on a cluster": 0.35}, "agreement": "The slab's 3 methods with dispersion agree on the sign, and span 0.09 eV, or 20% of r²SCAN+rVV10's value. RPBE, without dispersion, has the opposite sign to r²SCAN+rVV10.", "zero_point_term_to_add_eV": {"r²SCAN+rVV10": -0.09}}], "rate_constants": {"about": "log₁₀ of rates in s⁻¹ over one saddle at one site, by harmonic transition-state theory. Each takes its method's energies, and r²SCAN+rVV10's quantum vibrations of the atoms that the zero-point terms cover, with those under 50 cm⁻¹ raised to that. The spread is that of the methods with dispersion. It isn't the whole error, since tunnelling, other paths, anharmonic motion and the other atoms' entropy are left out. None is given where a barrier is too low for the theory, or from a molecule that the method binds by under 3kT. They haven't been checked against measurements, and aren't rates of growth or etching.", "tables": [{"of": "From the adsorbed complex over saddle 2. The molecule can desorb instead, so this doesn't rank gases by how readily they react. The products lie above this saddle, so the whole step can be far slower.", "rates": [{"celsius": 25, "log10_per_second": {"r²SCAN+rVV10": -4.5, "CCSD(T) on a cluster": -6.1, "HSE06-D3(BJ)": -7.3, "rev-vdW-DF2": -6.0, "RPBE": -11.7, "ωB97M-V on a cluster": -5.6}, "spread_in_decades": 2.8}, {"celsius": 250, "log10_per_second": {"r²SCAN+rVV10": 2.4, "CCSD(T) on a cluster": 1.4, "HSE06-D3(BJ)": 0.8, "rev-vdW-DF2": 1.5, "RPBE": -1.7, "ωB97M-V on a cluster": 1.7}, "spread_in_decades": 1.6}, {"celsius": 600, "log10_per_second": {"r²SCAN+rVV10": 6.0, "CCSD(T) on a cluster": 5.5, "HSE06-D3(BJ)": 5.1, "rev-vdW-DF2": 5.5, "RPBE": 3.6, "ωB97M-V on a cluster": 5.6}, "spread_in_decades": 0.9}]}, {"of": "Backwards from intermediate 1 over saddle 1. The molecule can desorb instead, so this doesn't rank gases by how readily they react.", "rates": [{"celsius": 25, "log10_per_second": {"r²SCAN+rVV10": null, "CCSD(T) on a cluster": 11.5, "HSE06-D3(BJ)": null, "rev-vdW-DF2": null, "RPBE": null, "ωB97M-V on a cluster": null}}]}]}, "notes": ["Where two minima follow each other on the path, the saddle between them wasn't located. They can differ in conformation or in bonding."], "states": {"about": "All of these are r²SCAN+rVV10's, unless a key names another method. An atom's number is its place in the cell, and a bonded neighbour is any atom within about 1.3 times the sum of the covalent radii, which at a saddle can be a mere contact. Energies count from the surface before the step, with any arriving gas far away. An imaginary wavenumber is from DFT's curvature along a direction that the optimiser's model gave, so its size is roughly a lower limit. Stiff vibrations are the harmonic ones above 1300 cm⁻¹, of the atoms around the reacting bonds alone. A slab's gap and edges are those of the whole thin slab at its k-points, surface states and underside included, so they aren't the material's own. Where a molecule has no bound empty level, its LUMO is a state of its box. The dipole is the whole cell's, and is positive where its positive end is on top. Bader's charges are from VASP's smooth valence density, in basins that critic2 found, and in tests lay up to 0.23 e from those of our DFT code (about 6% of Si's, and 10% of H's). ", "in_order": [{"state": "the surface before the step", "is": "a minimum", "lengths_Å": {"Si81–O78": 1.62}, "stiff_vibrations_per_cm": [1560, 3468, 3613], "bonded_neighbours_Å": {"O78": "Si54 1.62, Si81 1.62", "Si81": "O78 1.62, O85 1.62, O57 1.63, N109 1.71"}, "bader_charges_e": {"O78": -1.64, "Si81": 3.21}, "gap_eV": {"r²SCAN+rVV10": 5.43, "HSE06-D3(BJ)": 6.05}, "band_edges_from_the_vacuum_eV": {"r²SCAN+rVV10": {"highest_filled": -5.93, "lowest_empty": -0.5}, "HSE06-D3(BJ)": {"highest_filled": -6.7, "lowest_empty": -0.64}}, "dipole_e_Å": 1.29, "angles_deg": {"Si81–O78–Si54": 139}}, {"state": "the first arriving gas", "is": "a molecule of HF", "lengths_Å": {"F121–H122": 0.92}, "stiff_vibrations_per_cm": [4055], "bonded_neighbours_Å": {"F121": "H122 0.92", "H122": "F121 0.92"}, "bader_charges_e": {"F121": -0.77, "H122": 0.77}, "homo_lumo_gap_eV": {"r²SCAN+rVV10": 9.72, "HSE06-D3(BJ)": 10.73}}, {"state": "the second arriving gas", "is": "a molecule of NH₃", "lengths_Å": {"N123–H124": 1.01}, "stiff_vibrations_per_cm": [1663, 1665, 3449, 3570, 3574], "bonded_neighbours_Å": {"N123": "H125 1.01, H124 1.01, H126 1.01", "H124": "N123 1.01"}, "bader_charges_e": {"N123": -1.23, "H124": 0.41}, "homo_lumo_gap_eV": {"r²SCAN+rVV10": 6.21, "HSE06-D3(BJ)": 6.75}}, {"state": "the adsorbed complex", "is": "a minimum off the path, the lowest that was found with the gas whole, which may lie at another site", "energy_eV": -1.37, "lengths_Å": {"N123–H122": 1.34, "F121–H122": 1.1, "N123–H124": 1.02, "F121–H113": 1.87, "F121–H114": 1.96}, "bonded_neighbours_Å": {"H113": "N109 1.02", "H114": "N110 1.02", "F121": "H122 1.10", "H122": "F121 1.10, N123 1.34", "N123": "H125 1.01, H126 1.02, H124 1.02, H122 1.34", "H124": "N123 1.02"}, "bader_charges_e": {"H113": 0.49, "H114": 0.5, "F121": -0.81, "H122": 0.67, "N123": -1.29, "H124": 0.49, "sum over the atoms from the gas": -0.01}, "gap_eV": {"r²SCAN+rVV10": 5.09, "HSE06-D3(BJ)": 5.79}, "dipole_e_Å": 0.7}, {"state": "the path's start", "is": "a minimum", "energy_eV": -1.27, "lengths_Å": {"Si81–F121": 3.71, "N123–H122": 1.43, "O78–H124": 4.52, "F121–H122": 1.04, "N123–H124": 1.03, "Si81–O78": 1.63}}, {"state": "saddle 1", "is": "a saddle", "energy_eV": -0.84, "lengths_Å": {"Si81–F121": 2.22, "N123–H122": 1.18, "O78–H124": 4.34, "F121–H122": 1.25, "N123–H124": 1.04, "Si81–O78": 1.64}, "angles_deg": {"H122–F121–Si81": 128, "O78–Si81–F121": 81, "F121–H122–N123": 174, "H124–N123–H122": 113, "N123–H124–O78": 57, "Si81–O78–H124": 86}, "bonded_neighbours_Å": {"O78": "Si54 1.61, Si81 1.64", "Si81": "O85 1.64, O78 1.64, O57 1.68, N109 1.72, F121 2.22", "F121": "H122 1.25, Si81 2.22", "H122": "N123 1.18, F121 1.25", "N123": "H126 1.01, H125 1.02, H124 1.04, H122 1.18", "H124": "N123 1.04"}, "bader_charges_e": {"O78": -1.64, "Si81": 3.21, "F121": -0.82, "H122": 0.64, "N123": -1.35, "H124": 0.53}, "gap_eV": {"r²SCAN+rVV10": 5.1, "HSE06-D3(BJ)": 5.72}, "dipole_e_Å": 1.22}, {"state": "intermediate 1", "is": "a minimum", "energy_eV": -0.96, "lengths_Å": {"Si81–F121": 1.8, "N123–H122": 1.07, "O78–H124": 4.16, "F121–H122": 1.5, "N123–H124": 1.05, "Si81–O78": 1.67}, "bonded_neighbours_Å": {"O78": "Si54 1.60, Si81 1.67", "Si81": "O78 1.67, O85 1.67, O57 1.73, N109 1.75, F121 1.80", "F121": "Si81 1.80", "H122": "N123 1.07", "N123": "H126 1.01, H125 1.03, H124 1.05, H122 1.07", "H124": "N123 1.05"}, "bader_charges_e": {"O78": -1.63, "Si81": 3.24, "F121": -0.86, "H122": 0.61, "N123": -1.36, "H124": 0.56}, "gap_eV": {"r²SCAN+rVV10": 4.87, "HSE06-D3(BJ)": 5.41}, "dipole_e_Å": 1.38}, {"state": "intermediate 2", "is": "a minimum", "energy_eV": -0.84, "lengths_Å": {"Si81–F121": 1.71, "N123–H122": 1.06, "O78–H124": 2.1, "F121–H122": 3.41, "N123–H124": 1.03, "Si81–O78": 1.78}}, {"state": "saddle 2", "is": "a saddle", "energy_eV": -0.43, "lengths_Å": {"Si81–F121": 1.65, "N123–H122": 1.01, "O78–H124": 1.1, "F121–H122": 3.64, "N123–H124": 1.48, "Si81–O78": 2.13}, "angles_deg": {"H122–F121–Si81": 52, "O78–Si81–F121": 169, "F121–H122–N123": 127, "H124–N123–H122": 107, "N123–H124–O78": 165, "Si81–O78–H124": 95}, "bonded_neighbours_Å": {"O78": "H124 1.10, Si54 1.63, Si81 2.13", "Si81": "O57 1.64, O85 1.64, O78 2.13, F121 1.65, N109 1.72", "F121": "Si81 1.65", "H122": "N123 1.01", "N123": "H122 1.01, H125 1.02, H126 1.02", "H124": "O78 1.10"}, "bader_charges_e": {"O78": -1.53, "Si81": 3.22, "F121": -0.87, "H122": 0.43, "N123": -1.3, "H124": 0.63}, "gap_eV": {"r²SCAN+rVV10": 5.18, "HSE06-D3(BJ)": 5.82}, "dipole_e_Å": 1.23}, {"state": "the path's end", "is": "a minimum", "energy_eV": -0.46, "lengths_Å": {"Si81–F121": 1.61, "N123–H122": 1.01, "O78–H124": 1.02, "F121–H122": 3.8, "N123–H124": 1.69, "Si81–O78": 2.57}, "bonded_neighbours_Å": {"O78": "H124 1.02, Si54 1.61", "Si81": "F121 1.61, O85 1.62, O57 1.62, N109 1.71", "F121": "Si81 1.61", "H122": "N123 1.01", "N123": "H122 1.01, H125 1.02, H126 1.02", "H124": "O78 1.02"}, "bader_charges_e": {"O78": -1.52, "Si81": 3.22, "F121": -0.86, "H122": 0.41, "N123": -1.29, "H124": 0.68}, "gap_eV": {"r²SCAN+rVV10": 5.27, "HSE06-D3(BJ)": 5.93}, "dipole_e_Å": 1.23}, {"state": "the surface after the step", "is": "a minimum", "lengths_Å": {"Si81–F121": 1.61, "O78–H124": 0.97, "Si81–O78": 2.65}, "stiff_vibrations_per_cm": [1563, 3520, 3613, 3717], "bonded_neighbours_Å": {"O78": "H124 0.97, Si54 1.63", "Si81": "F121 1.61, O85 1.62, O57 1.63, N109 1.70", "F121": "Si81 1.61", "H124": "O78 0.97"}, "bader_charges_e": {"O78": -1.5, "Si81": 3.22, "F121": -0.86, "H124": 0.69}, "gap_eV": {"r²SCAN+rVV10": 5.24, "HSE06-D3(BJ)": 5.94}, "band_edges_from_the_vacuum_eV": {"r²SCAN+rVV10": {"highest_filled": -5.93, "lowest_empty": -0.69}, "HSE06-D3(BJ)": {"highest_filled": -6.7, "lowest_empty": -0.75}}, "dipole_e_Å": 1.0}, {"state": "the leaving gas", "is": "a molecule of NH₃", "lengths_Å": {"N123–H122": 1.01}, "stiff_vibrations_per_cm": [1661, 1664, 3447, 3569, 3571], "bonded_neighbours_Å": {"H122": "N123 1.01", "N123": "H122 1.01, H125 1.01, H126 1.01"}, "bader_charges_e": {"H122": 0.41, "N123": -1.22}, "homo_lumo_gap_eV": {"r²SCAN+rVV10": 6.21, "HSE06-D3(BJ)": 6.75}}]}, "structures": {"about": "Positions in Å of the reacting groups and the atoms that hold them, with the vacuum along +z. The minima and saddles are r²SCAN+rVV10's. The slab is periodic in its plane, so two bonded atoms may be printed a cell apart.", "the path's start": "Si54 4.69 0.43 11.30; O57 7.36 -1.59 11.68; O78 5.91 0.47 12.36; Si81 7.18 -0.44 12.82; O85 8.50 0.51 12.87; N109 6.91 -1.19 14.33; F121 5.75 1.24 15.80; H122 6.08 2.22 15.67; N123 6.36 3.60 15.45; H124 7.26 3.85 15.04; H125 5.64 3.90 14.78; H126 6.24 4.15 16.29", "saddle 1": "Si54 4.69 0.44 11.31; O57 7.40 -1.43 11.64; O78 5.85 0.48 12.41; Si81 7.14 -0.39 12.94; O85 8.50 0.52 12.91; N109 6.85 -1.60 14.13; F121 6.77 0.79 14.78; H122 6.75 2.04 14.90; N123 6.62 3.20 15.07; H124 7.46 3.74 14.79; H125 5.83 3.50 14.49; H126 6.40 3.39 16.04", "saddle 2": "Si54 4.96 0.33 11.38; O57 7.52 -1.76 11.96; O78 6.25 0.53 12.36; Si81 7.65 -0.79 13.27; O85 8.70 0.43 12.96; N109 6.43 -0.83 14.47; F121 8.65 -1.69 14.22; H122 7.21 1.58 14.93; N123 6.65 2.15 14.31; H124 6.39 1.34 13.10; H125 5.74 2.31 14.73; H126 7.13 3.04 14.20", "the path's end": "Si54 4.92 0.38 11.36; O57 7.63 -1.86 12.10; O78 6.18 0.61 12.33; Si81 7.94 -0.94 13.40; O85 8.78 0.37 12.95; N109 6.64 -0.88 14.51; F121 8.97 -1.72 14.36; H122 7.30 1.64 15.03; N123 6.74 2.21 14.42; H124 6.36 1.36 13.00; H125 5.83 2.35 14.84; H126 7.20 3.12 14.35"}, "notes_on_the_results": {"doubts": ["Its top sheet keeps the crystal's tilts. In r²SCAN+rVV10 another pattern of tilts is lower, by 9 meV for each NH₂."]}, "run_times": ["search for the lowest product with the learned potential PET-MAD and D3(BJ), 2 runs (122 to 126 atoms): 558 to 693 s each on 16 vCPUs (AMD EPYC).", "search for the step's paths with the learned potential PET-MAD and D3(BJ) (126 atoms): 7,752 s on 16 vCPUs (AMD EPYC).", "starts for a second search with the learned potential PET-MAD and D3(BJ) (126 atoms): 413 s on 8 vCPUs (AMD EPYC).", "searches for saddles and their ends with a learned potential, and not DFT (126 atoms): 131 s on one shared H100.", "single points on a second search's paths with the learned potential PET-MAD and D3(BJ) (126 atoms): 243 s on 4 vCPUs (Intel Xeon).", "first guesses at the step's saddles with the learned potential PET-MAD and D3(BJ) (122 atoms): 424 s on 16 vCPUs (AMD EPYC).", "relaxations with a learned potential, and not DFT (122 atoms): 42 s on one shared H100.", "checks of the proposed structures with the learned potential PET-MAD and D3(BJ) (122 atoms): 39 s on 8 vCPUs (AMD EPYC).", "search for adsorbed complexes with the learned potential PET-MAD and D3(BJ), 3 runs (126 atoms): 548 to 1,031 s each on 16 vCPUs (AMD EPYC, Intel Xeon).", "single points of a molecule or a capped cluster in HSE06-D3(BJ), ωB97M-V, r²SCAN+rVV10, in a triple-zeta basis, in PySCF, 10 runs (2 to 19 atoms): 10 to 179 s each on 8 vCPUs (AMD EPYC).", "CCSD(T) of a molecule or a capped cluster in a triple-zeta basis, with MP2 in a quadruple-zeta one, in PySCF, 4 runs (2 to 13 atoms): 9 to 135 s each on 8 vCPUs (AMD EPYC).", "CCSD(T) of a molecule or a capped cluster in a triple-zeta basis, with MP2 in a quadruple-zeta one, in PySCF, 6 runs (15 to 19 atoms): 236 to 615 s each on 16 vCPUs (AMD EPYC)."]}